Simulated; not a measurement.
{"material": "amorphous Si₅₈Al₃₃Sr₉ oxynitride with 50% N", "nominal_atomic_percent": {"Al": 13.77, "N": 29.13, "O": 29.13, "Si": 24.21, "Sr": 3.76}, "how_its_cells_were_made": "The learned potential PET-MAD-S 1.6 cooled 6 melts of about 102 atoms (starting temperature 3600 to 4400 K) at 80 to 97 K/ps, with its pressure corrected to DFT's, to 45% of their starting temperature, and then to 300 K in a few ps. VASP, in r²SCAN+rVV10 without spin, then relaxed each glass's atoms and volume at 0 K. Springs kept the hot anions from pairing. So fast a quench leaves more disorder than a real glass has, and the composition may really crystallise or unmix.", "cell": "Number 6 of 6. One cell's values scatter about the glass's.", "atoms_in_the_cell": {"Al": 14, "N": 30, "O": 30, "Si": 25, "Sr": 4}, "structure": {"method": "A learned potential's quench, last relaxed in r²SCAN+rVV10 by our DFT code.", "cubic_cell_side_angstrom": 10.894, "positions_angstrom": {"Al": [[4.06, 8.92, 5.27], [9.87, 4.34, 1.1], [9.12, 8.75, 4.34], [4.83, 3.31, 0.55], [7.09, 0.5, 5.02], [7.66, 3.57, 9.99], [1.03, 8.61, 9.45], [3.84, 5.81, 9.99], [6.05, 0.47, 2.02], [10.61, 2.94, 8.59], [2.69, 0.91, 1.52], [1.73, 0.56, 9.47], [8.12, 8.8, 6.74], [1.1, 4.96, 3.53]], "N": [[9.54, 8.07, 5.89], [0.53, 4.92, 0.26], [1.03, 6.8, 6.7], [7.45, 9.61, 4.94], [1.95, 3.73, 4.53], [0.34, 10.28, 9.32], [8.03, 7.87, 3.15], [2.92, 2.0, 5.94], [10.5, 9.7, 3.67], [8.62, 9.9, 8.08], [0.15, 6.96, 9.4], [9.01, 3.6, 5.72], [4.95, 6.23, 8.5], [3.9, 4.83, 6.37], [10.41, 3.79, 2.86], [1.62, 2.53, 1.47], [4.76, 3.52, 4.14], [1.95, 10.13, 2.17], [10.58, 5.75, 4.51], [2.16, 9.1, 5.13], [3.35, 4.18, 10.78], [6.24, 4.29, 0.06], [10.0, 1.49, 7.52], [8.81, 0.46, 10.08], [8.96, 3.04, 0.26], [4.74, 1.77, 1.61], [9.3, 6.13, 1.1], [0.56, 1.44, 3.95], [9.98, 1.08, 1.97], [7.33, 1.48, 6.51]], "O": [[7.24, 6.38, 9.76], [1.01, 2.15, 9.42], [8.94, 3.85, 8.58], [3.62, 7.55, 6.46], [6.69, 6.34, 1.7], [1.56, 7.82, 2.8], [4.86, 1.83, 7.39], [8.15, 5.13, 3.49], [6.86, 7.76, 7.36], [6.07, 9.67, 2.41], [2.95, 0.4, 10.74], [6.94, 9.27, 10.4], [0.13, 8.09, 0.77], [2.2, 5.16, 2.2], [7.54, 0.8, 1.35], [2.9, 0.41, 8.1], [4.82, 6.77, 0.14], [8.95, 1.01, 4.69], [4.5, 10.44, 6.04], [2.17, 8.72, 8.09], [2.37, 8.39, 10.79], [3.15, 1.33, 3.48], [5.94, 1.06, 3.77], [9.63, 5.83, 7.11], [6.68, 2.54, 9.03], [5.28, 8.06, 4.33], [2.57, 5.95, 8.58], [6.21, 0.07, 8.67], [7.13, 5.19, 7.24], [0.65, 4.36, 8.05]], "Si": [[4.65, 2.1, 3.33], [9.85, 0.08, 8.65], [1.64, 8.63, 1.34], [1.98, 2.03, 4.54], [6.25, 5.97, 0.19], [6.59, 6.45, 8.25], [10.41, 6.68, 5.92], [9.52, 4.46, 4.21], [6.36, 1.51, 7.89], [0.27, 2.28, 2.42], [1.34, 9.29, 3.61], [8.96, 1.88, 6.23], [0.85, 5.95, 8.22], [8.86, 1.42, 0.64], [3.74, 0.79, 6.8], [3.48, 3.69, 5.26], [8.18, 6.38, 2.34], [6.61, 8.78, 3.66], [1.94, 4.18, 0.92], [1.99, 8.18, 6.59], [8.65, 4.58, 7.14], [10.15, 0.45, 3.59], [10.74, 6.5, 0.14], [7.57, 10.3, 9.36], [3.78, 6.12, 7.33]], "Sr": [[8.83, 9.25, 0.99], [5.96, 5.52, 4.78], [4.45, 9.37, 9.79], [2.9, 3.21, 8.37]]}}, "density": {"method": "The volume that VASP's r²SCAN+rVV10 gave after the learned potential's quench.", "known_error": "It was 4% from the measured density (root mean square) in 45 oxide glasses and dense films.", "g_per_cm3": 2.99}, "thermal_conductivity": {"method": "Calculated by the harmonic theory of Allen and Feldman, in r²SCAN+rVV10 without spin, by our plane-wave PAW DFT code. That relaxed the cell's atoms again at its volume, to 0.003 eV/Å, and found its force constants by perturbation theory, at 500 eV and Γ. They were interpolated to 4×4×4 wavevectors, with the long-ranged forces of the Born charges. A mode's diffusivity sums its couplings to the others by the heat flux, and we gave that sum's delta function a Gaussian's standard deviation of 1.5 meV, which is four spacings of the lower half of the modes. The modes have Bose–Einstein statistics, and the structure is frozen at every temperature. Anharmonicity, the long free paths of sound waves, any electrons' heat and a film's interfaces are left out.", "known_error": "It usually reads low, and it failed its check on films. For about 55 bulk oxide glasses at room temperature, it gave a median 0.8 of the measured value, and 0.65 to 1.1 for eight in ten. About a quarter of those were measured as diffusivities, which we multiplied by our own heat capacities. For 19 oxide and nitride films the median was 0.8 too, but that range was 0.5 to 1.6, and it predicted the changes between one laboratory's films no better than assuming none. In–Zn and In–Ga–Zn oxides read 0.45 to 0.75, and no oxide of Hf or Zr could be checked. Other temperatures are nearly unchecked, and the cold values can be much lower still, as Si₃N₄'s was at 100 K.", "at_300_k_w_per_m_k": 1.09, "along_x_y_and_z_at_300_k_w_per_m_k": [1.04, 1.04, 1.19], "by_temperature_w_per_m_k": {"100 K": 0.45, "150 K": 0.688, "200 K": 0.864, "250 K": 0.993, "300 K": 1.09, "400 K": 1.22, "500 K": 1.29, "600 K": 1.34}}, "dielectric_response": {"method": "Perturbation theory in r²SCAN+rVV10 by our DFT code, on a shifted 2×2×2 mesh, with the ions' part from the harmonic modes at Γ. One soft mode can dominate that part in a cell.", "known_error": "These weren't themselves checked against measurements. In 356 oxide cells both constants were a median 2% above those of a method in VASP, whose static constant erred by about 25% against measured oxides. That one was 1.6 to 1.8 times too high for five of nine films with much La or Zr, and only 0.4 to 0.6 of the four highest measured constants, those of Nb₂O₅, SrTa₂O₆, LaLuO₃ and a bismuth borate.", "electronic_dielectric_constant": 3.23, "static_dielectric_constant": 8.38, "mean_born_charges_e": {"Al": 2.67, "N": -2.25, "O": -1.92, "Si": 3.1, "Sr": 2.56}}, "run_times": ["r²SCAN+rVV10 relaxation, perturbation theory with a field and Allen–Feldman sums in our DFT code (103 atoms): 371 s on 16 vCPUs (AMD EPYC)."]}